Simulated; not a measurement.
{"series": "CHCCHC* + O* → CCHCC* + OH*, on the clean faces of conductors", "what_changes": "the face", "about": "These values are gathered from the members' own records, and the series may have further members that aren't given here. A pair of members is compared in the methods that have both. The methods disagree on it if two put it in opposite orders, each by more than any stated margin, and it's otherwise too close to tell if one is within that margin. Signs are counted likewise. A percentage is null where the mean size is within the margin. Agreement between methods doesn't show that they're right.", "quantities": [{"quantity": "the reaction's energy, in eV", "methods_and_checks": ["Plane-wave PAW DFT. rev-vdW-DF2 made the structures and vibrations, from starts that learned potentials proposed, and r²SCAN+rVV10, optB88-vdW and RPBE are single points on those structures. optB88-vdW is close kin to rev-vdW-DF2, so their agreement shows little, and RPBE has no dispersion, so it binds large fragments too weakly. A star marks what is adsorbed. Each fragment is alone in its cell on a clean face, where a film that grows is crowded and rough. Energies are electronic, with no zero-point energy unless they say so. Against 9 binding energies of H, O and small molecules on Ru, Rh and Ir, derived from measurements, the mean absolute error was 0.33 eV (29% of the mean size) in rev-vdW-DF2, 0.49 (43%) in r²SCAN+rVV10, 0.33 (29%) in optB88-vdW and 0.29 (25%) in RPBE. In rev-vdW-DF2, all of them were too strong. RPBE's error is mostly that of NH₃ and two alkanes, which it binds too weakly or not at all. In rev-vdW-DF2, 7 differences between them of over 0.2 eV (0.61 on average) were 25% off, and 100% had the right sign. So rev-vdW-DF2 missed our pass mark (0.2 eV and 25%, with differences under 50% off and 85% right in sign). Trends between faces are barely tested. No measured case had a halogen, a precursor or a large ligand, or was on Mo or a compound."], "members": [{"member": "Co(0001)", "note": "CCHCC* changes the cell's moment by -3.0 μB in rev-vdW-DF2, but by -1.0 in r²SCAN+rVV10, so their magnetic states may differ.", "rev-vdW-DF2": 0.68, "r²SCAN+rVV10": 0.37, "optB88-vdW": 0.67, "RPBE": 0.66}, {"member": "Ir(211)", "rev-vdW-DF2": 0.42, "r²SCAN+rVV10": 0.35, "optB88-vdW": 0.45, "RPBE": 0.46}], "agreement": {"margin": 0.05, "all methods but RPBE": {"on_each_member's_sign": {"agree": 2, "disagree": 0}, "on_each_pair's_order": {"agree": 0, "disagree": 0, "too_close_to_tell": 1}}, "all methods": {"on_each_member's_sign": {"agree": 2, "disagree": 0}, "on_each_pair's_order": {"agree": 0, "disagree": 0, "too_close_to_tell": 1}}, "r²SCAN+rVV10 against rev-vdW-DF2": {"on_each_member's_sign": {"agree": 2, "disagree": 0}, "on_each_pair's_order": {"agree": 0, "disagree": 0, "too_close_to_tell": 1}, "mean_difference": -0.19, "mean_absolute_difference_as_percent_of_the_mean_size": 34.5, "mean_absolute_difference_in_changes_between_members_as_percent_of_their_mean_size": 92.3}, "optB88-vdW against rev-vdW-DF2": {"on_each_member's_sign": {"agree": 2, "disagree": 0}, "on_each_pair's_order": {"agree": 1, "disagree": 0}, "mean_difference": 0.01, "mean_absolute_difference_as_percent_of_the_mean_size": 3.6, "mean_absolute_difference_in_changes_between_members_as_percent_of_their_mean_size": 15.4}, "RPBE against rev-vdW-DF2": {"on_each_member's_sign": {"agree": 2, "disagree": 0}, "on_each_pair's_order": {"agree": 1, "disagree": 0}, "mean_difference": 0.01, "mean_absolute_difference_as_percent_of_the_mean_size": 5.5, "mean_absolute_difference_in_changes_between_members_as_percent_of_their_mean_size": 23.1}}}, {"quantity": "the barrier, as the rise from the reactants to the highest of them, the top and the products, in eV", "methods_and_checks": ["Plane-wave PAW DFT. rev-vdW-DF2 made the structures and vibrations, from starts that learned potentials proposed, and r²SCAN+rVV10, optB88-vdW and RPBE are single points on those structures. optB88-vdW is close kin to rev-vdW-DF2, so their agreement shows little, and RPBE has no dispersion, so it binds large fragments too weakly. A star marks what is adsorbed. Each fragment is alone in its cell on a clean face, where a film that grows is crowded and rough. Energies are electronic, with no zero-point energy unless they say so. Against 15 barriers of small molecules on Ru, Rh, Ir and NiAl, derived from measurements (three are those of functionals that match molecular beams, one of them RPBE), the mean absolute error was 0.41 eV (46% of the mean size) in rev-vdW-DF2, 0.50 (55%) in r²SCAN+rVV10, 0.35 (39%) in optB88-vdW and 0.16 (18%) in RPBE. On average rev-vdW-DF2 put the 7 from the gas 0.56 eV (77%) too low, the 5 splittings on the surface 0.29 eV (31%) too low and the 3 recombinations 0.28 eV (22%) too high. In rev-vdW-DF2, 29 differences between them of over 0.2 eV (0.87 on average) were 58% off, and 86% had the right sign. So rev-vdW-DF2 missed our pass mark (0.2 eV and 25%, with differences under 50% off and 85% right in sign). RPBE met it. Trends between faces are barely tested. No measured case had a halogen, a precursor or a large ligand, or was on Mo or a silicide."], "members": [{"member": "Co(0001)", "note": "CCHCC* changes the cell's moment by -3.0 μB in rev-vdW-DF2, but by -1.0 in r²SCAN+rVV10, so their magnetic states may differ. The top changes the cell's moment by -2.7 μB in rev-vdW-DF2, but by -0.5 in r²SCAN+rVV10, so their magnetic states may differ.", "rev-vdW-DF2": 1.58, "r²SCAN+rVV10": 1.49, "optB88-vdW": 1.61, "RPBE": 1.59}, {"member": "Ir(211)", "rev-vdW-DF2": 1.71, "r²SCAN+rVV10": 1.78, "optB88-vdW": 1.7, "RPBE": 1.68}], "agreement": {"margin": 0.05, "all methods but RPBE": {"on_each_member's_sign": {"agree": 2, "disagree": 0}, "on_each_pair's_order": {"agree": 1, "disagree": 0}}, "all methods": {"on_each_member's_sign": {"agree": 2, "disagree": 0}, "on_each_pair's_order": {"agree": 1, "disagree": 0}}, "r²SCAN+rVV10 against rev-vdW-DF2": {"on_each_member's_sign": {"agree": 2, "disagree": 0}, "on_each_pair's_order": {"agree": 1, "disagree": 0}, "mean_difference": -0.01, "mean_absolute_difference_as_percent_of_the_mean_size": 4.9, "mean_absolute_difference_in_changes_between_members_as_percent_of_their_mean_size": 123.1}, "optB88-vdW against rev-vdW-DF2": {"on_each_member's_sign": {"agree": 2, "disagree": 0}, "on_each_pair's_order": {"agree": 1, "disagree": 0}, "mean_difference": 0.01, "mean_absolute_difference_as_percent_of_the_mean_size": 1.2, "mean_absolute_difference_in_changes_between_members_as_percent_of_their_mean_size": 30.8}, "RPBE against rev-vdW-DF2": {"on_each_member's_sign": {"agree": 2, "disagree": 0}, "on_each_pair's_order": {"agree": 1, "disagree": 0}, "mean_difference": -0.01, "mean_absolute_difference_as_percent_of_the_mean_size": 1.2, "mean_absolute_difference_in_changes_between_members_as_percent_of_their_mean_size": 30.8}}}]}